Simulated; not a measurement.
{"material": "amorphous Si₆₄Mg₃₆ oxynitride with 63% N", "nominal_atomic_percent": {"Mg": 16.02, "N": 34.96, "O": 20.53, "Si": 28.48}, "how_its_cells_were_made": "The learned potential PET-MAD-S 1.6 cooled 6 melts of about 100 atoms (starting temperature 3700 to 4200 K) at 81 to 92 K/ps, with its pressure corrected to DFT's, to 45% of their starting temperature, and then to 300 K in a few ps. VASP, in r²SCAN+rVV10 without spin, then relaxed each glass's atoms and volume at 0 K. Springs kept the hot anions from pairing. So fast a quench leaves more disorder than a real glass has, and the composition may really crystallise or unmix.", "cell": "Number 6 of 6. One cell's values scatter about the glass's.", "atoms_in_the_cell": {"Mg": 15, "N": 34, "O": 20, "Si": 28}, "structure": {"method": "A learned potential's quench, last relaxed in r²SCAN+rVV10 by our DFT code.", "cubic_cell_side_angstrom": 10.31, "positions_angstrom": {"Mg": [[4.92, 7.71, 6.68], [8.08, 9.24, 3.54], [2.46, 2.91, 4.86], [10.18, 8.27, 8.32], [3.14, 4.04, 8.73], [3.52, 6.67, 3.65], [7.79, 5.93, 5.48], [1.56, 0.36, 6.13], [8.18, 10.06, 10.15], [4.5, 10.2, 4.6], [7.31, 2.95, 5.49], [3.12, 8.18, 0.13], [0.58, 4.8, 1.49], [5.87, 2.39, 8.65], [5.48, 6.11, 9.27]], "N": [[5.99, 1.79, 6.59], [7.31, 2.76, 3.35], [2.42, 0.98, 0.34], [6.16, 10.18, 3.19], [10.26, 9.21, 6.53], [6.23, 0.38, 8.91], [10.27, 1.4, 2.13], [1.53, 4.67, 5.38], [9.81, 4.7, 3.38], [2.0, 8.22, 1.87], [8.75, 3.81, 1.13], [10.07, 6.09, 8.02], [8.37, 8.1, 9.22], [0.53, 2.33, 4.69], [5.0, 1.88, 1.79], [10.28, 9.48, 0.41], [3.92, 6.19, 5.68], [7.58, 5.7, 3.06], [0.93, 9.73, 4.08], [1.31, 0.82, 8.1], [5.62, 8.05, 8.7], [9.0, 4.29, 5.99], [9.84, 1.63, 9.98], [8.81, 0.43, 4.65], [9.68, 6.86, 1.39], [7.59, 9.5, 6.94], [9.27, 7.55, 4.28], [5.01, 4.88, 2.06], [4.72, 9.55, 0.81], [3.27, 1.16, 5.53], [7.08, 6.04, 0.43], [3.79, 2.12, 8.29], [7.51, 8.63, 1.46], [6.23, 3.54, 10.22]], "O": [[6.28, 4.68, 5.53], [2.37, 5.43, 2.3], [2.37, 5.88, 7.8], [5.42, 7.42, 2.47], [3.59, 3.76, 0.43], [0.24, 3.39, 8.02], [1.46, 4.86, 10.02], [5.1, 9.58, 6.37], [3.07, 0.35, 2.79], [3.86, 6.38, 0.1], [1.28, 7.47, 9.71], [1.51, 7.36, 5.51], [4.92, 4.84, 7.92], [3.52, 9.69, 8.87], [4.02, 3.53, 5.95], [7.66, 1.22, 1.24], [9.11, 1.32, 7.29], [6.95, 6.94, 6.87], [8.18, 4.32, 8.69], [3.49, 8.57, 4.06]], "Si": [[1.14, 5.98, 8.91], [9.45, 4.58, 7.62], [10.24, 0.98, 3.87], [5.09, 3.42, 1.09], [5.13, 9.53, 9.38], [3.49, 5.24, 1.18], [8.17, 7.42, 0.46], [10.3, 1.81, 8.32], [2.75, 0.91, 8.9], [7.63, 4.41, 10.22], [6.23, 0.19, 7.14], [6.25, 6.04, 2.03], [4.24, 1.99, 6.58], [4.88, 4.88, 6.27], [5.93, 8.98, 1.96], [9.22, 6.38, 3.08], [8.23, 4.07, 2.82], [7.24, 8.11, 7.96], [9.07, 2.11, 1.1], [0.68, 0.67, 0.66], [8.95, 10.29, 6.3], [0.07, 3.98, 4.95], [0.27, 8.37, 5.09], [2.23, 5.99, 6.09], [2.3, 9.24, 3.18], [3.79, 0.69, 1.38], [0.61, 8.06, 0.96], [6.56, 1.44, 2.53]]}}, "density": {"method": "The volume that VASP's r²SCAN+rVV10 gave after the learned potential's quench.", "known_error": "It was 4% from the measured density (root mean square) in 45 oxide glasses and dense films.", "g_per_cm3": 2.95}, "thermal_conductivity": {"method": "Calculated by the harmonic theory of Allen and Feldman, in r²SCAN+rVV10 without spin, by our plane-wave PAW DFT code. That relaxed the cell's atoms again at its volume, to 0.003 eV/Å, and found its force constants by perturbation theory, at 500 eV and Γ. They were interpolated to 4×4×4 wavevectors, with the long-ranged forces of the Born charges. A mode's diffusivity sums its couplings to the others by the heat flux, and we gave that sum's delta function a Gaussian's standard deviation of 1.6 meV, which is four spacings of the lower half of the modes. The modes have Bose–Einstein statistics, and the structure is frozen at every temperature. Anharmonicity, the long free paths of sound waves, any electrons' heat and a film's interfaces are left out.", "known_error": "It usually reads low, and it failed its check on films. For about 55 bulk oxide glasses at room temperature, it gave a median 0.8 of the measured value, and 0.65 to 1.1 for eight in ten. About a quarter of those were measured as diffusivities, which we multiplied by our own heat capacities. For 19 oxide and nitride films the median was 0.8 too, but that range was 0.5 to 1.6, and it predicted the changes between one laboratory's films no better than assuming none. In–Zn and In–Ga–Zn oxides read 0.45 to 0.75, and no oxide of Hf or Zr could be checked. Other temperatures are nearly unchecked, and the cold values can be much lower still, as Si₃N₄'s was at 100 K.", "cautions": ["Some of these results are doubtful; see the notes after them."], "at_300_k_w_per_m_k": 1.19, "along_x_y_and_z_at_300_k_w_per_m_k": [1.17, 1.27, 1.13], "by_temperature_w_per_m_k": {"100 K": 0.477, "150 K": 0.743, "200 K": 0.94, "250 K": 1.08, "300 K": 1.19, "400 K": 1.33, "500 K": 1.42, "600 K": 1.47}, "notes_on_the_results": {"cautions": ["In this cell, halving or doubling the Gaussian changes the value at 100 K by 11%."]}}, "dielectric_response": {"method": "Perturbation theory in r²SCAN+rVV10 by our DFT code, on a shifted 2×2×2 mesh, with the ions' part from the harmonic modes at Γ. One soft mode can dominate that part in a cell.", "known_error": "These weren't themselves checked against measurements. In 356 oxide cells both constants were a median 2% above those of a method in VASP, whose static constant erred by about 25% against measured oxides. That one was 1.6 to 1.8 times too high for five of nine films with much La or Zr, and only 0.4 to 0.6 of the four highest measured constants, those of Nb₂O₅, SrTa₂O₆, LaLuO₃ and a bismuth borate.", "electronic_dielectric_constant": 3.5, "static_dielectric_constant": 9.01, "mean_born_charges_e": {"Mg": 2.08, "N": -2.31, "O": -1.96, "Si": 3.1}}, "run_times": ["r²SCAN+rVV10 relaxation, perturbation theory with a field and Allen–Feldman sums in our DFT code (97 atoms): 387 s on 16 vCPUs (AMD EPYC)."]}